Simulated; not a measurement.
{"formula": "CuMgAuO4", "space_group": "Imma", "property": "relaxed structure and formation energy", "method": {"name": "r²SCAN+U (U = 3 eV on Cu)", "program": "our DFT code", "known_error": "On oxides, oxysalts and halides of mono- and divalent Cu in our tests, each left out of the fit of its elements' energies, it missed measured formation enthalpies by 0.02 eV per atom on average. Its competing phases and elements may have used any of our builds. Put on one zero, their energies agreed within 0.13 meV per atom in nine of ten, but about one magnetic run in fifty ended in another state."}, "notes": ["A learned potential took the relaxation's first steps, and DFT finished it. No distortion of lower symmetry was looked for, except any that an order of spins or orbitals brings, so the crystal may be unstable against one.", "The values with spin–orbit coupling rest on a further run, with no atom moved. All the others leave it out. In our tests on six compounds, our DFT code and VASP differed by 0.01 eV per atom on average in the coupling's effect on the formation energy.", "The hull is built from a list of measured and predicted phases of these elements, in the same method. Most of those were relaxed by a learned potential and then loosely by DFT, which in a few left the potential's cell as it was.", "The energies of the metals with a U, and of O₂, F₂ and Cl₂, each have a shift that is fitted to measured formation enthalpies.", "A label such as O1 counts that element's sites, in the structure's order.", "Our list of phases has no other structure of this formula, so none was compared.", "r²SCAN+U puts Cu's and Ag's filled d levels too high, so such a compound's gap is typically 0.8 to 1.5 eV too narrow, and can close."], "caution": "Some of these results are doubtful; see the notes after them.", "structure": {"cell": {"a": 5.461, "b": 5.792, "c": 11.777}, "sites": [["Cu", "4c", 0.25, 0.25, 0.25], ["Mg", "4e", 0, 0.25, 0.6431], ["Au", "4a", 0, 0, 0], ["O", "8h", 0, 0.0393, 0.2643], ["O", "8i", 0.2376, 0.25, 0.9677]], "relaxed_in": "r²SCAN+U (U = 3 eV on Cu)", "before_relaxation": {"source": "a calculated one from the Alexandria database", "space_group": "Imma", "cell": {"a": 5.512, "b": 5.825, "c": 12.349}, "sites": [["Cu", "4c", 0.25, 0.25, 0.25], ["Mg", "4e", 0, 0.25, 0.6442], ["Au", "4a", 0, 0, 0], ["O", "8h", 0, 0.0376, 0.2646], ["O", "8i", 0.2384, 0.25, 0.9642]]}}, "values": {"formation_energy_eV_per_atom": -1.075, "energy_above_hull_meV_per_atom": 122, "band_gap_eV": 0.14, "gap_is_direct": false, "least_direct_gap_eV": 0.53, "density_g_per_cm3": 6.22, "volume_Å3_per_atom": 13.31, "magnetic_order": "none", "formation_energy_with_spin_orbit_eV_per_atom": -1.09, "band_gap_with_spin_orbit_eV": 0.1, "least_direct_gap_with_spin_orbit_eV": 0.49, "dimensions_of_bonding": 3, "is_polar": false, "nearest_neighbours_Å": {"Cu–O": 1.84, "Mg–O": 1.94, "Au–O": 1.98}, "neighbours": {"Cu": "4 O at 1.84 Å [CuO₄ square, angles 83 to 97°]", "Mg": "4 O (2 at 1.94 and 2 at 2.00 Å) [MgO₄ tetrahedron, angles 95 to 114°]", "Au": "4 O at 1.98 Å [AuO₄ square, angles 82 to 98°]", "O1": "2 Cu at 1.84 Å and 1 Mg at 2.00 Å", "O2": "1 Mg at 1.94 Å and 2 Au at 1.98 Å"}, "shortest_distances_of_other_pairs_Å": {"Cu–Cu": 2.73, "Au–Au": 2.9, "Cu–Mg": 3.44, "Mg–Au": 3.52, "Cu–Au": 3.55, "Mg–Mg": 3.71}, "lowest_mixture_of_other_formulas": [{"formula": "MgAu2O4", "space_group": "P2_1/c", "share_of_atoms": 0.5, "formation_energy_eV_per_atom": -1.058, "structure_is_from": "our own calculations"}, {"formula": "CuO", "space_group": "C2/c", "share_of_atoms": 0.286, "formation_energy_eV_per_atom": -0.813, "structure_is_from": "the Materials Project"}, {"formula": "MgO", "space_group": "Fm-3m", "share_of_atoms": 0.143, "formation_energy_eV_per_atom": -3.047, "structure_is_from": "the Materials Project"}, {"formula": "O2", "share_of_atoms": 0.071}], "energy_above_that_mixture_meV_per_atom": 122}, "notes_on_the_results": {"notes": ["With a gap as narrow as this crystal's, r²SCAN+U can put the wrong valley lowest, as it does in Ge.", "Through its 4 O, Cu shares edges with 2 Cu, and corners with 4 Mg. Through its 4 O, Mg shares corners with 4 Cu and 4 Au. Through its 4 O, Au shares edges with 2 Au, and corners with 4 Mg.", "The formation energy is relative to Cu's fitted energy, hcp Mg, fcc Au and O₂'s fitted energy.", "No lower state came from starting with parallel or opposed spins.", "Occupations of the d shells' natural orbitals, out of 1 for each spin, with U = 3 eV on Cu: Cu, 1.00 × 2, 0.99, 0.98, 0.61 in both spins.", "The band gap is indirect, from the zone-boundary point k = (0.5, 0, 0.5) to a point near k = (0.42, 0.5, 0.5). The least direct gap lies at a point near k = (0.53, 0, 0.11). Here k is in the reciprocal axes of the conventional cell."]}, "run_times": {"relaxation_and_ground_state": ["The learned potential PET-MAD, first guess at the structure, which DFT may not use (14 atoms): 14 s on 4 vCPUs (AMD EPYC).", "Our DFT code, r²SCAN+U single point, 7 runs (14 atoms): from 6 s (75 k-points, light settings) to 13 s (256 k-points) on 4 vCPUs (AMD EPYC), summing to 65 s.", "Our DFT code, r²SCAN+U relaxation (14 atoms, 96 k-points, 7 steps): 15 s on 16 vCPUs (Intel Xeon).", "Our DFT code, r²SCAN+U single point with band energies (14 atoms, 200 k-points, bands at 116 k-points): 18 s on 16 vCPUs (Intel Xeon).", "Our DFT code, r²SCAN+U single point with band energies, 2 runs (14 atoms, 200 k-points): 10 s (bands at 11 k-points) and 13 s (bands at 24 k-points) on 4 vCPUs (AMD EPYC).", "Our DFT code, r²SCAN+U+SOC single point with band energies (14 atoms, 75 k-points, bands at 13 k-points): 18 s on 16 vCPUs (Intel Xeon).", "Together these used 20 vCPU-minutes."]}}